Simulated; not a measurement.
{"formula": "InTa3Se6", "space_group": "P6_3/mcm", "property": "electric field gradients and quadrupole couplings", "method": {"name": "r²SCAN+rVV10", "program": "dft", "known_error": "In our tests on 74 crystals, 83 quadrupole couplings of various elements lay typically 10% from the measured ones, and within 25% four times in five, though small ones can be far off."}, "notes": ["The gradients are for atoms at rest. Vzz is the tensor's principal value of largest size. A coupling is the size of eQVzz/h, for the isotope's tabulated quadrupole moment Q (Stone, IAEA, INDC(NDS)-0833, 2021). A site's number counts its element's sites in the structure's order.", "Spin–orbit coupling is left out, which can move the gradients at and beside In and Ta. In our tests it moved some heavy elements' by next to nothing, and Bi's in Bi₂Se₃ by over half."], "caution": "Some of these results are doubtful; see the notes after them.", "values": {"sites": {"In": {"Vzz_1e21_V_per_m2": -3.69, "asymmetry": 0.0, "Vzz_axis": "along c", "isotope": "115In", "quadrupole_coupling_size_MHz": 68.9, "highest_NQR_line_MHz": 11.5}, "Ta1": {"Vzz_1e21_V_per_m2": -15.4, "asymmetry": 0.0, "isotope": "181Ta", "quadrupole_coupling_size_MHz": 1179, "highest_NQR_line_MHz": 253}, "Ta2": {"Vzz_1e21_V_per_m2": -10.4, "asymmetry": 0.0, "isotope": "181Ta", "quadrupole_coupling_size_MHz": 800, "highest_NQR_line_MHz": 171}, "Se": {"Vzz_1e21_V_per_m2": -3.41, "asymmetry": 0.93}}}, "structure": {"cell": {"a": 5.992, "c": 15.98}, "sites": [["In", "2b", 0, 0, 0], ["Ta", "2a", 0, 0, 0.25], ["Ta", "4c", "1/3", "2/3", 0.25], ["Se", "12k", 0.3345, 0, 0.1464]], "relaxed_in": "r²SCAN+rVV10", "starting_structure": "a guess, made by putting other elements into another crystal's structure, and relaxing or resizing it with learned potentials"}, "ground_state": {"method": "r²SCAN+rVV10", "program": "dft", "energy_above_hull_meV_per_atom": 4, "magnetic_order": "none"}, "notes_on_the_results": {"notes": ["By Löwdin's projections, In's p orbital along the axis of Vzz holds 0.42 electrons, and the two across it 0.33 each on average. These counts move charge from anions to cations, so they compare only between sites with like neighbours, and to about 0.03 electron. In our tests an imbalance of under 0.2 electron followed the gradient poorly.", "At Ta1, Ta2 and Se, a coarser mesh of k-points may change the gradient by up to a quarter, or by 0.04 × 10²¹ V/m² where it is small.", "Where the asymmetry is near 1, Vzz's sign and axis say little."]}, "run_times": {"this_property": ["r²SCAN+rVV10 single point with electric field gradients, 2 runs (20 atoms): 31 s (324 k-points) and 39 s (484 k-points) on 16 vCPUs (Intel Xeon).", "r²SCAN+rVV10 single point (20 atoms, 324 k-points): 43 s on 16 vCPUs (AMD EPYC).", "Together these used 30 vCPU-minutes."]}}